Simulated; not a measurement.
{"formula": "Na2H4TeO6", "space_group": "C2/c", "property": "refractive index and optical absorption", "method": {"name": "r²SCAN+rVV10 by independent particles, moved to HSE06's gap, without excitons, local fields, phonons or spin–orbit coupling", "program": "dft", "known_error": "In our tests on 54 crystals with direct gaps over 1.2 eV, it missed the refractive index measured below the gap by 3% on average, while Abbe numbers were about a quarter too high, and absorption near the edge was often only half the measured."}, "notes": ["Local fields would lower the index and the absorption most for light polarised perpendicular to its layers. In our tests on four layered semiconductors, that index less the one within the layers was 0.2 to 0.6 too high, so a large birefringence may be half the real one, and a small one many times too small or of the wrong sign. If p, d or f levels of Te form a band edge, spin–orbit coupling mixes them, which can brighten a weak or forbidden transition, though not one that parity forbids, and can shrink the spread between polarisations.", "The remaining notes are on the crystal's structure and ground state.", "The gap in r²SCAN+rVV10 is typically 20 to 30% too narrow, by our tests."], "values": {"refractive_index_at_long_wavelengths": 1.63, "electronic_permittivity": 2.65, "refractive_index_at_589_nm": 1.65, "refractive_index_at_589_nm_by_polarisation": {"along b": 1.63, "at 20° from a": 1.64, "at 15° from c": 1.67}, "birefringence_at_long_wavelengths": 0.035, "birefringence_at_589_nm": 0.035, "abbe_number": 52, "onset_of_direct_absorption_at_1_per_μm_eV": 5.18, "onset_above_band_gap_eV": 0.26, "onset_of_direct_absorption_at_10_per_μm_eV": 6.03, "direct_absorption_at_589_nm_per_μm": 0, "efficiency_of_an_ideal_solar_cell_0.5_μm_thick_by_direct_absorption_percent": 0.0}, "structure": {"cell": {"a": 5.781, "b": 10.113, "c": 8.969, "beta": 94.61}, "sites": [["Na", "4e", 0, 0.1374, 0.25], ["Na", "4e", 0, 0.7987, 0.25], ["H", "8f", 0.0555, 0.3474, 0.0263], ["H", "8f", 0.2399, 0.0525, 0.5239], ["Te", "4e", 0, 0.4781, 0.25], ["O", "8f", 0.1202, 0.3321, 0.1308], ["O", "8f", 0.1263, 0.3954, 0.6275], ["O", "8f", 0.202, 0.0345, 0.6286]], "relaxed_in": "r²SCAN+rVV10", "starting_structure": "a calculated one from the Open Quantum Materials Database"}, "ground_state": {"method": "r²SCAN+rVV10", "program": "dft", "energy_above_hull_meV_per_atom": 0, "magnetic_order": "none"}, "notes_on_the_results": {"notes": ["Every transition is moved up by 1.21 eV, which makes the least direct gap 4.93 eV, as in HSE06. That is also its band gap, to within 0.02 eV.", "The transition across r²SCAN+rVV10's least direct gap, at Γ, is weak: its Kane energy 2|p|²/m is 0.47 eV, as a mean over polarisations. The first transition at that point whose mean Kane energy is 1 eV or more lies 0.78 eV higher.", "Some polarisation reaches 1 per μm at 4.96 eV, and at 5.69 eV all of them do, a spread of 0.73 eV. The first polarisation lies at 3° from c and the last along b, 90° apart.", "Up to 12 eV, the mean ε₂, smoothed by 0.1 eV, has peaks of 1.3 at 7.1 eV and 3.8 at 10.6 eV.", "The onsets share the error of HSE06's gap. In our tests on crystals other than halides to which it gave 4 to 6 eV, HSE06 missed 14 measured band gaps by 0.4 eV on average, nearly always too narrow, and 28 edges of absorption by as much, either way."]}, "run_times": {"this_property": ["HSE06 single point with band energies (26 atoms, 24 k-points, bands at 4 k-points): 34 s on 16 vCPUs (Intel Xeon).", "r²SCAN+rVV10 single point with independent-particle optics (26 atoms, 75 k-points, 138 bands, k·p interpolation between the k-points): 29 s on 16 vCPUs (Intel Xeon).", "r²SCAN+rVV10 single point with independent-particle optics (26 atoms, 75 k-points, 1 k-point for the optics, 40 empty bands): 18 s on 16 vCPUs (Intel Xeon).", "Together these used 22 vCPU-minutes."]}}